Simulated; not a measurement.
{"material": "amorphous Ca₄₀Al₃₃Si₂₇ oxide", "nominal_atomic_percent": {"Al": 13.55, "Ca": 16.43, "O": 58.93, "Si": 11.09}, "how_its_cells_were_made": "The learned potential PET-MAD-S 1.6 cooled 6 melts of about 100 atoms (starting temperature 3300 to 4000 K) at 73 to 88 K/ps, with its pressure corrected to DFT's, to 45% of their starting temperature, and then to 300 K in a few ps. VASP, in r²SCAN+rVV10 without spin, then relaxed each glass's atoms and volume at 0 K. Springs kept the hot anions from pairing. So fast a quench leaves more disorder than a real glass has, and the composition may really crystallise or unmix.", "cell": "Number 1 of 6. One cell's values scatter about the glass's.", "atoms_in_the_cell": {"Al": 14, "Ca": 17, "O": 60, "Si": 11}, "structure": {"method": "A learned potential's quench, last relaxed in r²SCAN+rVV10 by our DFT code.", "cubic_cell_side_angstrom": 11.081, "positions_angstrom": {"Al": [[8.7, 0.48, 6.76], [0.51, 7.35, 5.66], [6.08, 6.35, 2.16], [0.77, 1.56, 10.48], [6.47, 2.78, 10.26], [3.42, 5.52, 1.27], [9.96, 10.94, 2.68], [1.74, 10.45, 6.0], [4.38, 5.5, 4.42], [8.86, 8.47, 4.92], [0.05, 8.31, 3.05], [0.07, 4.69, 6.95], [2.16, 7.59, 10.85], [9.24, 6.36, 9.27]], "Ca": [[3.24, 6.31, 7.47], [5.49, 7.42, 9.98], [0.8, 4.8, 10.28], [8.43, 5.29, 4.43], [10.65, 2.32, 4.77], [4.56, 0.45, 4.77], [6.05, 0.56, 1.22], [0.52, 9.43, 8.52], [2.33, 0.68, 2.51], [9.23, 2.82, 1.46], [3.54, 1.57, 8.24], [6.07, 7.75, 5.87], [1.11, 5.16, 3.26], [5.29, 3.26, 2.57], [8.52, 3.66, 7.3], [8.04, 8.83, 1.94], [3.19, 8.47, 3.78]], "O": [[4.1, 1.8, 1.08], [4.21, 10.23, 2.21], [6.01, 5.33, 3.62], [3.39, 5.21, 2.99], [2.04, 6.65, 9.41], [4.76, 2.84, 9.86], [6.81, 0.99, 10.06], [0.81, 3.17, 7.65], [5.05, 5.63, 8.6], [1.49, 3.46, 4.73], [3.3, 1.82, 6.15], [5.08, 7.81, 2.46], [7.48, 6.42, 9.14], [10.86, 2.84, 11.0], [9.92, 7.13, 5.16], [4.09, 6.98, 5.25], [5.1, 5.75, 0.83], [7.06, 5.32, 6.76], [2.37, 2.12, 10.05], [1.22, 0.24, 0.45], [0.9, 8.85, 10.68], [7.74, 6.5, 1.53], [9.83, 4.92, 2.33], [6.17, 9.32, 0.63], [9.77, 5.96, 10.91], [3.57, 2.26, 3.67], [9.59, 8.03, 8.77], [9.92, 9.48, 3.78], [4.46, 8.24, 8.1], [6.21, 1.36, 3.58], [8.46, 2.8, 3.73], [9.55, 10.33, 7.67], [11.0, 1.19, 2.9], [2.89, 4.09, 0.42], [7.34, 9.61, 8.91], [0.69, 0.75, 6.31], [5.04, 9.8, 6.1], [10.12, 5.15, 8.36], [0.42, 0.79, 8.92], [8.48, 0.53, 5.04], [8.08, 8.67, 6.53], [7.09, 3.85, 9.0], [3.94, 4.23, 5.51], [10.04, 10.12, 1.08], [9.98, 4.28, 5.72], [7.16, 0.79, 7.48], [7.5, 7.99, 4.0], [1.17, 9.37, 2.18], [5.01, 10.82, 8.59], [3.72, 8.39, 0.21], [6.93, 2.85, 0.86], [1.16, 7.35, 4.0], [9.71, 1.84, 7.17], [8.28, 0.4, 2.47], [2.54, 10.49, 4.5], [10.06, 7.5, 1.96], [0.88, 8.92, 6.33], [1.14, 5.99, 6.53], [1.92, 6.44, 1.09], [2.78, 10.35, 7.5]], "Si": [[4.3, 9.71, 7.53], [4.75, 8.98, 1.35], [6.57, 5.29, 8.32], [0.54, 9.9, 0.77], [6.62, 0.02, 8.79], [3.01, 2.97, 5.04], [9.36, 6.15, 1.39], [7.8, 1.33, 3.78], [8.61, 9.06, 8.01], [0.21, 1.66, 7.57], [3.57, 2.72, 10.96]]}}, "density": {"method": "The volume that VASP's r²SCAN+rVV10 gave after the learned potential's quench.", "known_error": "It was 4% from the measured density (root mean square) in 45 oxide glasses and dense films.", "g_per_cm3": 2.84}, "thermal_conductivity": {"method": "Calculated by the harmonic theory of Allen and Feldman, in r²SCAN+rVV10 without spin, by our plane-wave PAW DFT code. That relaxed the cell's atoms again at its volume, to 0.003 eV/Å, and found its force constants by perturbation theory, at 500 eV and Γ. They were interpolated to 4×4×4 wavevectors, with the long-ranged forces of the Born charges. A mode's diffusivity sums its couplings to the others by the heat flux, and we gave that sum's delta function a Gaussian's standard deviation of 1.2 meV, which is four spacings of the lower half of the modes. The modes have Bose–Einstein statistics, and the structure is frozen at every temperature. Anharmonicity, the long free paths of sound waves, any electrons' heat and a film's interfaces are left out.", "known_error": "It usually reads low, and it failed its check on films. For about 55 bulk oxide glasses at room temperature, it gave a median 0.8 of the measured value, and 0.65 to 1.1 for eight in ten. About a quarter of those were measured as diffusivities, which we multiplied by our own heat capacities. For 19 oxide and nitride films the median was 0.8 too, but that range was 0.5 to 1.6, and it predicted the changes between one laboratory's films no better than assuming none. In–Zn and In–Ga–Zn oxides read 0.45 to 0.75, and no oxide of Hf or Zr could be checked. Other temperatures are nearly unchecked, and the cold values can be much lower still, as Si₃N₄'s was at 100 K.", "at_300_k_w_per_m_k": 0.965, "along_x_y_and_z_at_300_k_w_per_m_k": [0.943, 1.04, 0.916], "by_temperature_w_per_m_k": {"100 K": 0.51, "150 K": 0.701, "200 K": 0.824, "250 K": 0.906, "300 K": 0.965, "400 K": 1.04, "500 K": 1.08, "600 K": 1.11}}, "dielectric_response": {"method": "Perturbation theory in r²SCAN+rVV10 by our DFT code, on a shifted 2×2×2 mesh, with the ions' part from the harmonic modes at Γ. One soft mode can dominate that part in a cell.", "known_error": "These weren't themselves checked against measurements. In 356 oxide cells both constants were a median 2% above those of a method in VASP, whose static constant erred by about 25% against measured oxides. That one was 1.6 to 1.8 times too high for five of nine films with much La or Zr, and only 0.4 to 0.6 of the four highest measured constants, those of Nb₂O₅, SrTa₂O₆, LaLuO₃ and a bismuth borate.", "electronic_dielectric_constant": 2.72, "static_dielectric_constant": 9.88, "mean_born_charges_e": {"Al": 2.57, "Ca": 2.35, "O": -1.81, "Si": 2.98}}, "run_times": ["r²SCAN+rVV10 relaxation, perturbation theory with a field and Allen–Feldman sums in our DFT code (102 atoms): 440 s on 16 vCPUs (AMD EPYC)."]}